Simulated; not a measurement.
{"formula": "Ca2YPaN4", "space_group": "P2/m", "property": "relaxed structure and formation energy", "method": {"name": "r²SCAN", "program": "dft", "known_error": "On compounds of Pa to Cm in our tests, with or without rVV10, it missed over 50 measured formation enthalpies by 0.07 to 0.08 eV per atom and 147 volumes by 2.2% on average. Its competing phases and elements may have used any of our builds. Put on one zero, their energies agreed within 0.13 meV per atom in nine of ten, but about one magnetic run in fifty ended in another state."}, "notes": ["A learned potential took the relaxation's first steps, and DFT finished it. No distortion of lower symmetry was looked for, except any that an order of spins or orbitals brings, so the crystal may be unstable against one.", "The values with spin–orbit coupling rest on a further run, with no atom moved. All the others leave it out. With Pa to Cm we haven't tested the coupling's effect on the formation energy against measurement, and it can differ much between functionals and between programs.", "The hull is built from a list of measured and predicted phases of these elements, in the same method. Most of those were relaxed by a learned potential and then loosely by DFT, which in a few left the potential's cell as it was.", "In our tests the cohesive energies of 22 transition metals missed by 0.4 eV per atom on average, and a compound carries its elements' errors in proportion.", "In our tests the cohesive energies of Th to Cm missed by up to 1 eV per atom.", "A label such as Ca1 counts that element's sites, in the structure's order.", "Through its 6 N, Ca1 shares edges with 6 Ca, 4 Y and 2 Pa, and corners with 6 Pa. Through its 6 N, Ca2 shares edges with 6 Ca, 2 Y and 4 Pa, and corners with 6 Y. Through its 6 N, Y shares edges with 6 Ca, 2 Y and 4 Pa, and corners with 6 Ca. Through its 6 N, Pa shares edges with 6 Ca, 4 Y and 2 Pa, and corners with 6 Ca.", "Our list of phases has no other structure of this formula, so none was compared.", "Few compounds of Pa have been made, so a missing competing phase is likelier than usual.", "Protactinium has no stable isotope, so this crystal is radioactive.", "The gap in r²SCAN is typically 20 to 30% too narrow, by our tests.", "With spin–orbit coupling a gap in r²SCAN is usually too narrow, so it needn't be nearer the real one than the gap without."], "values": {"formation_energy_eV_per_atom": -1.736, "energy_above_hull_meV_per_atom": 11, "cohesive_energy_eV_per_atom": 5.96, "band_gap_eV": 1.61, "gap_is_direct": false, "least_direct_gap_eV": 1.72, "density_g_per_cm3": 6.23, "volume_Å3_per_atom": 15.2, "magnetic_order": "none", "formation_energy_with_spin_orbit_eV_per_atom": -1.749, "band_gap_with_spin_orbit_eV": 1.46, "least_direct_gap_with_spin_orbit_eV": 1.56, "dimensions_of_bonding": 3, "is_polar": false, "nearest_neighbours_Å": {"Pa–N": 2.27, "Y–N": 2.41, "Ca–N": 2.51}, "neighbours": {"Ca1": "6 N (4 at 2.61 and 2 at 2.65 Å) [CaN₆ octahedron, angles 85 to 95°]", "Ca2": "6 N (2 at 2.51 and 4 at 2.56 Å) [CaN₆ octahedron, angles 83 to 97°]", "Y": "6 N (2 at 2.41 and 4 at 2.44 Å), 4 Pa at 3.50 Å, 6 Ca at 3.50 Å and 2 Y at 3.54 Å [YN₆ octahedron, angles 83 to 97°]", "Pa": "6 N (2 at 2.27 and 4 at 2.37 Å), 4 Y at 3.50 Å, 6 Ca at 3.50 Å and 2 Pa at 3.54 Å [PaN₆ octahedron, angles 83 to 97°]", "N1": "1 Pa at 2.27 Å, 2 Y at 2.44 Å and 3 Ca (2 at 2.56 and 1 at 2.65 Å)", "N2": "2 Pa at 2.37 Å, 1 Y at 2.41 Å and 3 Ca (1 at 2.51 and 2 at 2.61 Å)"}, "shortest_distances_of_other_pairs_Å": {"Ca–Ca": 3.5}, "lowest_mixture_of_other_formulas": [{"formula": "Ca2PaN3", "space_group": "Fddd", "share_of_atoms": 0.75, "formation_energy_eV_per_atom": -1.677, "structure_is_by_analogy": true}, {"formula": "YN", "space_group": "Fm-3m", "share_of_atoms": 0.25, "formation_energy_eV_per_atom": -1.959, "structure_is_from": "the Materials Project"}], "energy_above_that_mixture_meV_per_atom": 11}, "structure": {"cell": {"a": 6.028, "b": 3.54, "c": 6.029, "beta": 109.02}, "sites": [["Ca", "1a", 0, 0, 0], ["Ca", "1e", 0.5, 0.5, 0], ["Y", "1f", 0, 0.5, 0.5], ["Pa", "1g", 0.5, 0, 0.5], ["N", "2m", 0.2573, 0, 0.7187], ["N", "2n", 0.2694, 0.5, 0.2797]], "relaxed_in": "r²SCAN", "before_relaxation": {"source": "a calculated one from the Alexandria database", "space_group": "P2/m", "cell": {"a": 6.06, "b": 3.555, "c": 6.062, "beta": 109.14}, "sites": [["Ca", "1a", 0, 0, 0], ["Ca", "1e", 0.5, 0.5, 0], ["Y", "1f", 0, 0.5, 0.5], ["Pa", "1g", 0.5, 0, 0.5], ["N", "2m", 0.2575, 0, 0.7189], ["N", "2n", 0.2708, 0.5, 0.2813]]}}, "notes_on_the_results": {"notes": ["The formation energy is relative to fcc Ca, hcp Y (ferromagnetic in r²SCAN, unlike the real metal; the moments lower that metal by about 40 meV per Y atom), tetragonal Pa and N₂ molecules.", "No moments survive from a start with parallel spins.", "The band gap is indirect, from the zone-boundary point k = (0.5, 0, −0.5) to Γ. The least direct gap lies at Γ. Here k is in the reciprocal axes of the conventional cell."]}, "run_times": {"relaxation_and_ground_state": ["The learned potential PET-MAD, first guess at the structure, which DFT may not use (8 atoms): 12 s on 4 vCPUs (Intel Xeon).", "r²SCAN single point, 3 runs (8 atoms): from 7 s (54 k-points) to 18 s (80 k-points, spin-polarised) on 4 vCPUs, summing to 38 s.", "r²SCAN relaxation (8 atoms, 80 k-points, 6 steps): 15 s on 4 vCPUs (Intel Xeon).", "r²SCAN single point with band energies, 2 runs (8 atoms, 80 k-points): 7 s (bands at 37 k-points) and 14 s (bands at 162 k-points) on 4 vCPUs.", "r²SCAN+SOC single point with band energies (8 atoms, 54 k-points, bands at 11 k-points): 17 s on 4 vCPUs (Intel Xeon).", "r²SCAN+SOC single point with band energies (8 atoms, 54 k-points, with a search for the band edges over many further k-points): 9 s on 16 vCPUs (Intel Xeon).", "Together these used 9.3 vCPU-minutes."]}}